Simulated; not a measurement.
{"formula": "Cu2WS4", "space_group": "I-42m", "property": "point defect", "of": {"defect": "interstitial S"}, "method": {"name": "DD-RSH-CAM supercell at one k-point, with the atoms held where r²SCAN+rVV10 left them after a search in PBEsol, and corrected for its size", "program": "VASP 6.6.1, with our DFT code for the band gap and the permittivities, and pydefect 0.10.1 for the correction"}, "notes": ["Charges from +2 to −2 were calculated, in a supercell of 56 atoms whose images lie 10.8 Å apart. There, at one mean-value k-point, away from Γ, VASP relaxed 17 defect structures with PBEsol, and then, with r²SCAN+rVV10, the best at each charge that the defect held. A relaxation stops, often at its first step in the second functional, once it is predicted to gain under 4 meV more in the first or 8 meV in the second, and that gain is counted. One that runs out of steps may have up to 50 meV left. The size correction (after Kumagai and Oba) uses a static permittivity of 5.0 to 7.5 by axis.", "Each charge's spin was chosen at a k-point that splits degenerate levels, and in PBEsol unless another came close there, so a higher one may be the true one. Only its likeliest places were calculated, so a lower one may have been missed. Only the nearest neighbours are listed, so longer bonds may be left out.", "The remaining notes are on the crystal's structure and ground state.", "r²SCAN+rVV10 puts Cu's and Ag's filled d levels too high, so such a compound's gap is typically 0.6 to 1.1 eV too narrow, and can close."], "caution": "Some of these results are doubtful; see the notes after them.", "values": {"host_band_gap_eV": 2.8, "stable_charges": [1, 0, -1], "transition_levels": [{"charges": "+1/0", "above_valence_band_eV": 0.51, "below_conduction_band_eV": 2.29}, {"charges": "0/-1", "above_valence_band_eV": 2.61, "below_conduction_band_eV": 0.19}]}, "structure": {"cell": {"a": 5.393, "c": 10.119}, "sites": [["Cu", "4c", 0, 0.5, 0], ["W", "2a", 0, 0, 0], ["S", "8i", 0.239, 0.239, 0.1274]], "relaxed_in": "r²SCAN+rVV10", "starting_structure": "a measured one from the Crystallography Open Database"}, "ground_state": {"method": "r²SCAN+rVV10", "program": "our DFT code", "energy_above_hull_meV_per_atom": 39, "magnetic_order": "none"}, "repeats": [{"of": "the study of a defect in DD-RSH-CAM", "report": ["Our DFT code repeated one DD-RSH-CAM run for each charge that counts, on the structure that was picked from VASP's runs, with its own PAW files. Counting from the valence-band top, it has (+1/0) at 0.50 eV (0.51 eV); (0/−1) at 2.66 eV (2.61 eV). VASP's values are in brackets. The gap, the step from the supercell's k-point to the true valence-band top and the permittivity weren't repeated. Our DFT code's orbitals weren't examined, so VASP's runs decide which states count."], "run_times": {"this_calculation": ["Our DFT code, DD-RSH-CAM single point, 6 runs (1 k-point): from 5.2 min (57 atoms) to 15 min (57 atoms, spin-polarised, charged cell) on 16 vCPUs (AMD EPYC), summing to 50 min.", "pydefect, finite-size charge corrections, 4 runs: 2 s each on 4 vCPUs (AMD EPYC), summing to 8 s.", "Our DFT code, r²SCAN+rVV10 single point with band energies (7 atoms, 147 k-points, bands at 26 k-points): 9 s on 4 vCPUs (AMD EPYC).", "Together these used 13 vCPU-hours."]}}], "notes_on_the_results": {"notes": ["VASP then ran DD-RSH-CAM on five of the defect's structures and on the perfect cell, with the atoms held. Those are the states that were stable in r²SCAN or might become so, and the hybrid hasn't tested any other charge. The valence-band top is the perfect cell's highest level, moved by r²SCAN's step from its k-point to the true top, and the gap of 2.8 eV is DD-RSH-CAM's by our DFT code. These values leave out spin–orbit coupling, which narrows the ground state's gap by 0.02 eV. DD-RSH-CAM's share of exact exchange falls from 100% at short range to 16% at long range, which is the inverse of the crystal's electronic permittivity, and is half way between at 0.4 Å. Where a band edge is made of d levels whose shell isn't full, DD-RSH-CAM's gap can be far too wide: by 1 to 3 eV in the monoxides from MnO to NiO (Liu et al., 2020, J. Phys.: Condens. Matter 32, 015502). In our tests it is 0.7 eV too wide in TiO₂, whose shell is empty, and in LiCoO₂, whose cobalt has no moment, it is 6.5 eV where HSE06 gives 4.2. In our tests DD-RSH-CAM gives Cu₂O its measured gap, but makes those of CuCl, CuBr and CuI 0.5 to 0.8 eV too wide.", "As the Fermi level rises through the gap, the defect's charge goes from +1 to 0, then −1. (+1/0) lies 0.51 eV above the valence-band top and 2.29 eV below the conduction-band bottom. (0/−1) lies 2.61 eV above the valence-band top and 0.19 eV below the conduction-band bottom.", "Counting from the valence-band top, the study from r²SCAN+rVV10's energies, in HSE06's gap of 2.3 eV, has (+1/0) at 0.48 eV; (0/−1) at 2.32 eV. That puts (+1/0) 1.85 eV and (0/−1) 0.01 eV below HSE06's conduction-band bottom.", "At a charge of −1, with one unpaired electron and 77% of the atoms' spin on one W, it has 1 S at 2.07 Å and 1 W at 2.39 Å, and one S atom has moved 1.1 Å away from it. At a charge of 0, it has 1 S at 2.07 Å and 1 W at 2.37 Å, and one S atom has moved 1.1 Å away from it. At a charge of +1, with one unpaired electron and 46% of the atoms' spin on two S, it has 1 S at 2.04 Å and 1 W at 2.38 Å, and one S atom has moved 1.1 Å away from it.", "At a charge of −1, DD-RSH-CAM leaves a force of 1.1 eV/Å, net of any in the perfect cell, on an atom, so that state might gain up to some tenths of an eV by relaxing."], "on_the_method": {"known_error": "This sort of defect wasn't checked systematically, but donors' levels deeper than 0.1 eV were 0.4 eV from measured ones on average, and anion vacancies' 0.2 eV."}}, "run_times": {"this_property": ["Our DFT code, r²SCAN DFPT permittivity and Born charges with their ground state (7 atoms, 5×5×5 k-mesh, further k-points of its own for the field's response): 41 s on 4 vCPUs (Intel Xeon).", "Our DFT code, RPA@r²SCAN dielectric matrix at one q-point with its ground state (7 atoms, 4 k-points, 1,321 empty bands, 150 eV screening cutoff): 21 s on 16 vCPUs (AMD EPYC).", "Our DFT code, DD-RSH-CAM single point (7 atoms, 75 k-points): 30 s on 16 vCPUs (AMD EPYC).", "Our DFT code, DD-RSH-CAM's screened stand-in single point with band energies (7 atoms, 75 k-points, bands at 5 k-points): 61 s on 16 vCPUs (AMD EPYC).", "Our DFT code, r²SCAN single point, 2 runs (7 atoms): 7 s (75 k-points) and 10 s (245 k-points) on 4 vCPUs (AMD EPYC).", "Our DFT code, r²SCAN single point with band energies, 3 runs (7 atoms, 75 k-points): from 9 s (bands at 12 k-points) to 14 s (bands at 63 k-points) on 4 vCPUs (AMD EPYC), summing to 34 s.", "Our DFT code, HSE06 single point with band energies (7 atoms, 75 k-points, bands at 5 k-points): 45 s on 16 vCPUs (AMD EPYC).", "Our DFT code, r²SCAN single point with band energies (7 atoms, 147 k-points, bands at 4 k-points): 9 s on 4 vCPUs (AMD EPYC).", "Our DFT code, r²SCAN DFPT Γ-point phonons, permittivity and Born charges with their ground state (7 atoms, 5×5×5 k-mesh, further k-points of its own for the field's response): 22 s on 16 vCPUs (AMD EPYC).", "pydefect, finite-size charge corrections, 20 runs: 2 to 3 s each on 4 vCPUs (AMD EPYC), summing to 46 s.", "Its runs, timed or not, include those on the perfect crystal, and the semilocal search for the defect's structures."]}}